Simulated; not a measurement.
{"formula": "Cs3U2Ge2O11", "space_group": "P2_1/c", "property": "Bader charges", "method": {"name": "r²SCAN+U (U = 1 eV on uranium), with Bader's analysis of the density", "program": "our DFT code", "known_error": "In our tests on over 100 crystals, our DFT code's and VASP's mean charges of an element differed by 0.01 e in the median, and by about 0.3 e at most, in perchlorates, where our DFT code's match a calculation with all the electrons."}, "notes": ["Sites are numbered by element in the order of the structure's list, and are given only where an element's atoms differ by 0.05 e or more.", "A Bader charge is not an oxidation state: in a salt it's usually smaller, and in an alloy it also counts how the atoms share the space.", "Our own script averages the atoms' charges, and gives any maximum of the density on a bond between two like atoms of a non-metal or metalloid to those atoms.", "The values leave out spin–orbit coupling.", "The remaining notes are on the crystal's structure and ground state.", "The ground state's moments on uranium are the spins alone, without the orbital moments that spin–orbit coupling brings. The real moments on uranium, and their order, may be quite different, or they may vanish.", "In our tests on UO₂, CeO₂ and CeF₃, the gap in r²SCAN+U was about 1 to 3 eV too narrow (against the measured gaps in Chen and Kaltsoyannis, J. Phys. Chem. C 126, 11426, 2022; Lukens et al., Chemical Science, 2023; and Itoh et al., Journal of Luminescence, 2009).", "With spin–orbit coupling a gap in r²SCAN+U is usually too narrow, so it needn't be nearer the real one than the gap without.", "r²SCAN+U can choose the wrong magnetic order, or give one to a crystal that really has none."], "caution": "The crystal's structure or ground state is in some doubt; see the notes after the results.", "structure": {"cell": {"a": 7.136, "b": 12.644, "c": 15.878, "beta": 104.98}, "sites": [["Cs", "4e", 0.0057, 0.1724, 0.4252], ["Cs", "4e", 0.4438, 0.6482, 0.3317], ["Cs", "4e", 0.486, 0.1544, 0.9094], ["U", "2a", 0, 0, 0], ["U", "2d", 0.5, 0, 0.5], ["U", "4e", 0.1511, 0.5561, 0.7591], ["Ge", "4e", 0.0493, 0.2072, 0.1618], ["Ge", "4e", 0.3025, 0.0788, 0.6744], ["O", "4e", 0.0775, 0.5859, 0.6266], ["O", "4e", 0.0854, 0.645, 0.4331], ["O", "4e", 0.0929, 0.7242, 0.782], ["O", "4e", 0.1607, 0.031, 0.7412], ["O", "4e", 0.1897, 0.1143, 0.2325], ["O", "4e", 0.2072, 0.2022, 0.6281], ["O", "4e", 0.2359, 0.5242, 0.8877], ["O", "4e", 0.2545, 0.0458, 0.0205], ["O", "4e", 0.3064, 0.5101, 0.0914], ["O", "4e", 0.4591, 0.5999, 0.7626], ["O", "4e", 0.461, 0.1438, 0.4936]], "relaxed_in": "r²SCAN+U (U = 1 eV on uranium)", "starting_structure": "a calculated one from the Materials Project"}, "values": {"mean_charges_e": {"Cs": 0.89, "U": 2.98, "Ge": 2.45, "O": -1.23}, "charges_of_unlike_sites_e": {"U1": 3.06, "U2": 3.07, "U3": 2.9, "O1": -1.18, "O2": -1.29, "O3": -1.29, "O4": -1.3, "O5": -1.3, "O6": -1.32, "O7": -1.16, "O8": -1.05, "O9": -1.28, "O10": -1.31, "O11": -1.03}, "mean_basin_volumes_Å3": {"Cs": 36.1, "U": 15.3, "Ge": 8.1, "O": 17.2}}, "ground_state": {"method": "r²SCAN+U", "program": "our DFT code", "energy_above_hull_meV_per_atom": 0, "magnetic_order": "ferromagnetic", "kind_of_order_is_decided_in_this_method": false}, "notes_on_the_results": {"notes": ["The remaining notes are on the crystal's structure and ground state.", "The magnetic order is undecided, since the lowest states are too close to rank with confidence.", "The ground state's band edges weren't searched for again with spin–orbit coupling, so its gap with that may be too wide."]}, "run_times": {"this_property": ["Our DFT code, r²SCAN+U single point with Bader charges (72 atoms, 36 k-points, spin-polarised): 5.3 min on 16 vCPUs (AMD EPYC)."]}}